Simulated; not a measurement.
{"material": "amorphous Ti₄₈La₃₅Hf₁₇ oxide", "family": "optical oxide films and glasses", "design": {"base": "Ti", "second": "Hf", "second_percent": 17, "third": "La", "third_percent": 35, "fourth": null, "fourth_percent": 0}, "nominal_atomic_percent": {"Hf": 6.02, "La": 12.39, "O": 64.6, "Ti": 16.99}, "method": "One cell of this glass, which learned potentials quenched from the melt and DFT then relaxed. One cell's values scatter about the glass's. Springs kept the hot anions from pairing. So fast a quench leaves more disorder than a real glass has, and the composition may really crystallise or unmix. VASP then calculated the cells in r²SCAN+rVV10 at one k-point, without spin. A cell counts as relaxed if no force is over 0.15 eV/Å. A learned potential proposes how the ions follow a strain or a field, and directions in which it slides are pinned. That can leave one cell's modulus a fifth too high. The moduli are Voigt's averages, an upper bound. Neighbours are counted within 1.32 times the cation's usual distance to its three nearest anions, and their means are over the cations. The mean bond length averages each kind of bond's median. The formation energy is from the elements' crystals and molecules, whose runs had their own cutoff and k-meshes, with no correction. The electrons' responses are plain r²SCAN's. The spectrum is of independent electrons on a finer mesh, with the empty bands raised by HSE06's shift. Tauc's line is fitted where α is 30,000 to 200,000 per cm, and no gap is given where it ends well below the cells' lowest transitions. The index is at 633 nm, from ε∞ in a finite field, with that spectrum's dispersion.", "check_against_measurements": {"summary": "Against measurements on dense films and bulk glasses of oxides and oxynitrides, this method's mean error, and its root-mean-square error in a change, were: density 1% low and 5% (45 cases); Young's modulus 18% low and 21% (29 cases); index 1% high and 3% (34 cases); dielectric constant κ 3% low and 37% (76 cases); Tauc gap 13% low and 23% (31 cases, and 1 with no value). Over amorphous materials of all sorts, they were 1% high and 2% for 50 bond lengths, and 1% high and 13% for 53 coordination numbers. No formation energy or thermal conductivity was compared.", "properties": {"density": {"bar": "met", "least_change_taken_as_resolved": "12%"}, "Young's modulus": {"bar": "missed, with an error in a change of 21% (23% among films), against a bar of 11% and 64% for predicting no change", "least_change_taken_as_resolved": "26%"}, "refractive index": {"bar": "missed, with an error in a change of 4.1% among films, against a bar of 3.5% and 19% for predicting no change", "least_change_taken_as_resolved": "7%"}, "dielectric constant κ": {"bar": "missed, with an error in a change of 37% (45% among films), against a bar of 15% and 90% for predicting no change", "least_change_taken_as_resolved": "57%"}, "Tauc gap": {"bar": "missed, with an error in a change of 23%, against a bar of 9% and 39% for predicting no change", "least_change_taken_as_resolved": "26%"}, "mean bond length": {"bar": "missed, with an error in a change of 2.7% among films, against a bar of 2% and 22% for predicting no change", "least_change_taken_as_resolved": "4%"}, "mean coordination number": {"bar": "missed, with an error in a change of 13% (15% among films), against a bar of 10% and 69% for predicting no change", "least_change_taken_as_resolved": "17%"}}}, "known_limit": "In the comparison with measurements, five of nine films with much La or Zr had a calculated κ of 1.6 to 1.8 times the measured one, though two of LaLuO₃ had a third too little. So a rise in κ that comes from adding either may not be real.", "atoms_in_the_cell": {"Hf": 6, "La": 12, "O": 64, "Ti": 17}, "density_g_per_cm3": 5.867, "youngs_modulus_gpa": 106.308, "mean_coordination": 6.4, "mean_bond_length_angstrom": 2.206, "formation_energy_ev_per_atom": -3.591, "static_dielectric_constant": 24.58, "refractive_index": 2.183, "tauc_gap_ev": 4.331, "bulk_modulus_gpa": 95.051, "shear_modulus_gpa": 40.465, "electronic_dielectric_constant": 4.564, "hse06_gap_between_levels_at_gamma_ev": 4.093, "failures": [], "structure_from_the_learned_potential": {"cubic_cell_side_angstrom": 10.928, "positions_angstrom": {"Hf": [[10.267, 3.31, 4.803], [2.323, 9.829, 5.793], [7.251, 0.372, 8.42], [7.962, 7.384, 8.705], [10.534, 6.517, 6.542], [7.566, 0.214, 0.939]], "La": [[7.155, 2.885, 3.253], [1.784, 6.005, 3.405], [3.658, 1.468, 8.442], [9.931, 0.001, 5.788], [6.918, 7.713, 1.276], [6.691, 8.346, 5.532], [7.517, 3.564, 6.849], [10.341, 2.226, 9.573], [2.949, 4.583, 10.659], [7.005, 4.133, 10.497], [10.442, 7.123, 0.429], [2.432, 2.089, 3.371]], "O": [[1.412, 0.906, 9.58], [9.489, 0.653, 0.127], [5.534, 2.345, 4.997], [5.87, 7.35, 3.473], [9.634, 4.759, 6.102], [10.699, 6.884, 4.592], [2.789, 10.555, 3.885], [0.609, 9.46, 4.528], [0.252, 2.373, 1.246], [0.473, 5.96, 8.459], [5.117, 4.066, 7.291], [3.802, 4.642, 3.839], [8.458, 9.324, 0.417], [2.77, 7.825, 4.697], [9.91, 8.05, 9.176], [5.189, 10.335, 8.499], [1.455, 0.206, 1.615], [1.698, 5.551, 6.046], [0.355, 2.792, 6.573], [4.728, 2.885, 10.096], [6.582, 0.613, 10.246], [9.24, 3.951, 3.113], [4.955, 8.129, 10.582], [9.072, 7.335, 2.328], [8.121, 2.508, 8.766], [1.23, 8.018, 7.025], [3.862, 6.403, 1.693], [5.937, 1.615, 7.436], [5.919, 7.613, 7.996], [7.729, 9.344, 8.924], [3.03, 3.087, 5.878], [3.347, 2.986, 1.367], [6.154, 9.948, 1.85], [0.34, 9.499, 10.646], [5.437, 10.14, 4.497], [3.695, 0.486, 10.779], [8.558, 1.048, 2.542], [7.129, 10.573, 6.404], [3.802, 0.404, 6.269], [6.349, 5.063, 1.844], [3.751, 8.728, 6.904], [7.124, 5.41, 8.274], [3.216, 6.603, 8.307], [2.202, 3.518, 8.626], [4.545, 1.058, 2.566], [0.911, 3.87, 3.656], [6.494, 2.21, 1.184], [9.354, 4.004, 0.195], [8.742, 9.059, 4.614], [2.745, 9.124, 9.563], [4.589, 6.104, 6.083], [5.004, 5.445, 9.848], [8.036, 6.523, 10.536], [0.731, 5.215, 1.283], [10.927, 1.385, 3.854], [1.98, 6.941, 10.649], [0.929, 7.916, 2.295], [1.069, 0.011, 6.705], [3.25, 9.199, 1.767], [10.381, 9.931, 2.458], [9.43, 0.186, 8.43], [8.655, 2.175, 5.29], [6.241, 4.752, 4.576], [8.716, 7.301, 6.825]], "Ti": [[10.356, 0.8, 2.117], [3.438, 7.811, 0.565], [5.534, 0.661, 5.851], [1.744, 3.855, 6.906], [4.633, 1.831, 0.657], [1.602, 7.354, 8.77], [9.554, 9.809, 9.84], [5.279, 5.693, 3.123], [4.656, 4.08, 5.455], [4.487, 8.806, 8.725], [9.984, 8.291, 3.577], [3.037, 7.035, 6.278], [1.9, 10.587, 10.683], [1.432, 9.629, 2.791], [10.419, 3.939, 1.661], [5.248, 5.767, 8.114], [4.6, 10.257, 2.874]]}}, "structure_relaxed_by_dft": {"cubic_cell_side_angstrom": 10.9, "positions_angstrom": {"Hf": [[10.273, 3.289, 4.784], [2.279, 9.811, 5.792], [7.253, 0.415, 8.398], [7.982, 7.377, 8.673], [10.48, 6.526, 6.42], [7.569, 0.165, 0.947]], "La": [[7.127, 2.83, 3.259], [1.815, 6.005, 3.372], [3.596, 1.568, 8.398], [9.837, 10.882, 5.757], [6.843, 7.634, 1.258], [6.664, 8.322, 5.527], [7.515, 3.604, 6.802], [10.388, 2.251, 9.486], [3.001, 4.609, 10.727], [7.039, 4.109, 10.458], [10.377, 7.085, 0.428], [2.439, 2.056, 3.321]], "O": [[1.405, 0.842, 9.496], [9.496, 0.627, 0.139], [5.384, 2.333, 4.973], [5.859, 7.315, 3.481], [9.571, 4.784, 5.99], [10.667, 6.863, 4.494], [2.784, 10.525, 3.884], [0.592, 9.426, 4.51], [0.304, 2.358, 1.24], [0.51, 5.758, 8.236], [5.144, 4.065, 7.322], [3.798, 4.612, 3.873], [8.442, 9.262, 0.37], [2.78, 7.84, 4.668], [9.969, 7.949, 9.125], [5.176, 10.355, 8.455], [1.454, 0.196, 1.61], [1.684, 5.596, 5.947], [0.279, 2.916, 6.716], [4.747, 2.89, 10.064], [6.584, 0.564, 10.228], [9.229, 3.896, 3.099], [4.937, 8.132, 10.55], [8.999, 7.325, 2.31], [8.113, 2.509, 8.742], [1.198, 8.008, 7.002], [3.801, 6.404, 1.624], [5.92, 1.642, 7.408], [5.917, 7.627, 7.987], [7.786, 9.336, 8.856], [2.959, 3.209, 6.147], [3.39, 2.966, 1.385], [6.163, 9.881, 1.869], [0.352, 9.45, 10.625], [5.404, 10.114, 4.517], [3.682, 0.504, 10.728], [8.549, 1.008, 2.552], [7.123, 10.568, 6.395], [3.755, 0.412, 6.275], [6.324, 5.002, 1.87], [3.7, 8.705, 6.921], [7.142, 5.431, 8.223], [3.165, 6.497, 8.25], [2.037, 3.504, 8.814], [4.574, 1.03, 2.546], [0.931, 3.853, 3.641], [6.528, 2.179, 1.16], [9.4, 4.009, 0.161], [8.7, 9.038, 4.583], [2.75, 9.07, 9.565], [4.597, 6.093, 6.074], [5.037, 5.472, 9.842], [8.015, 6.487, 10.498], [0.763, 5.205, 1.287], [0.019, 1.384, 3.853], [1.914, 6.898, 10.555], [0.923, 7.903, 2.253], [1.012, 0.047, 6.663], [3.25, 9.19, 1.749], [10.348, 9.904, 2.44], [9.435, 0.209, 8.407], [8.638, 2.169, 5.271], [6.262, 4.707, 4.621], [8.684, 7.321, 6.771]], "Ti": [[10.341, 0.803, 2.096], [3.39, 7.818, 0.52], [5.492, 0.66, 5.866], [1.587, 4.044, 7.123], [4.66, 1.815, 0.636], [1.545, 7.239, 8.704], [9.571, 9.802, 9.812], [5.339, 5.611, 3.231], [4.553, 4.014, 5.526], [4.489, 8.82, 8.701], [9.937, 8.286, 3.525], [3.029, 7.008, 6.232], [1.913, 10.537, 10.638], [1.433, 9.595, 2.787], [10.434, 3.92, 1.657], [5.26, 5.776, 8.104], [4.602, 10.204, 2.877]]}}, "run_times": ["melt and quench on the learned potential PET-MAD-S 1.6 (with VASP's single points, to correct its pressure), 6 runs (96 to 104 atoms): 11,458 to 32,006 s each on 4 vCPUs (AMD EPYC).", "r²SCAN+rVV10 relaxation in VASP, 6 runs (96 to 104 atoms): 923 to 1,455 s each on 16 vCPUs (AMD EPYC, Intel Xeon).", "r²SCAN response to a field in VASP, 4 runs (96 to 99 atoms): 1,534 to 3,358 s each on 16 vCPUs (AMD EPYC, Intel Xeon).", "r²SCAN+rVV10 force constants in VASP, 4 runs (96 to 99 atoms): 723 to 1,663 s each on 16 vCPUs (AMD EPYC, Intel Xeon).", "r²SCAN+rVV10 elastic constants in VASP, 6 runs (96 to 104 atoms): 1,367 to 3,761 s each on 16 vCPUs (AMD EPYC, Intel Xeon).", "HSE06 levels in VASP, 4 runs (96 to 99 atoms): 433 to 484 s each on 16 vCPUs (AMD EPYC).", "r²SCAN optical spectrum in VASP, 4 runs (96 to 99 atoms): 701 to 1,302 s each on 16 vCPUs (AMD EPYC, Intel Xeon)."]}